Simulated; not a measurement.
{"formula": "La8CSe4S3", "space_group": "R-3m", "property": "orbital make-up of the electronic states", "method": {"name": "r²SCAN+rVV10, with Löwdin's projections of the states", "program": "our DFT code", "known_error": "In our tests on 61 crystals, our DFT code and VASP agreed within 0.05 eV on a centre and 1 point on a share nine times in ten, but another choice of orbitals often changes a share by 10 to 60% of itself, and typically moves a centre by 0.1 eV, or by 0.3 for an early metal's d and 0.7 for a metal's p."}, "notes": ["Our DFT code projects the states on free atoms' orbitals, made orthogonal by Löwdin's method, and our own script averages over energy, so counts and shares are approximate.", "A shell's centre is the mean energy of the middle 80% of its filled states, over all its element's atoms, and its marks are the means around their 10% and 90% points. Its count includes its share of the bonds, so a formally empty shell has one too.", "Energies are from the Fermi level, and states are counted down to −12 eV, or −17 for La 5d, C 2p, Se 4p and S 3p. A shell may have gaps between its marks, so its centre is a mean and needn't be a level. Weight in a distant band can pull a mark far out, and the centre too.", "Densities of states are of both spins, and are converged to about 5%, except beside narrow peaks and in dips. Those at the Fermi level are averaged over about 0.1 eV, so beside a steep edge they take in its tail.", "The rest of the states lies in shells that aren't named, such as most elements' outer s, or in no orbital, as between the atoms. Most metals' empty p shells aren't projected on, so their neighbours' counts and shares take in part of that weight.", "The d shell of La is wide enough to take in part of the neighbours' states, so its weight in the filled states and at the Fermi level can be too high.", "The f shell of La is empty in the free atom, so its count is mixed in from other states, and its weight in the filled states and at the Fermi level depends much on the projection.", "These states are calculated without spin–orbit coupling, which would split Se 4p."], "values": {"filled_shells": {"La 5d": {"electrons_per_atom": 2.0, "centre_eV": null, "lower_mark_eV": null, "upper_mark_eV": -0.4}, "La 4f": {"electrons_per_atom": 0.2, "centre_eV": -2.46, "lower_mark_eV": -4.8, "upper_mark_eV": -0.2}, "C 2p": {"electrons_per_atom": 3.1, "centre_eV": -1.77, "lower_mark_eV": -2.0, "upper_mark_eV": -1.5}, "Se 4p": {"electrons_per_atom": 4.5, "centre_eV": -4.09, "lower_mark_eV": -5.1, "upper_mark_eV": -3.3}, "S 3p": {"electrons_per_atom": 4.5, "centre_eV": -4.67, "lower_mark_eV": -5.4, "upper_mark_eV": -3.8}}, "states_at_the_fermi_level_per_eV_per_atom": 0.44, "mean_states_per_eV_per_atom_in_ranges_from_the_fermi_level": {"−1.5 to 0 eV": 0.25, "−0.3 to 0 eV": 0.37, "0 to 0.3 eV": 0.45, "0 to 1.5 eV": 0.77}, "shares_at_the_fermi_level_percent": {"La 5d": 74, "La 4f": 15, "Se 4p": 4, "S 3p": 2, "C 2p": 1, "the rest": 5}, "states_at_the_fermi_level_per_eV_per_atom_of_its_element": {"La 5d": 0.65, "La 4f": 0.13, "C 2p": 0.085, "Se 4p": 0.065, "S 3p": 0.045}}, "structure": {"cell": {"a": 8.351, "c": 20.849}, "sites": [["La", "6c", 0, 0, 0.2551], ["La", "18h", 0.1559, 0.8441, 0.0738], ["C", "3a", 0, 0, 0], ["Se", "3b", 0, 0, 0.5], ["Se", "9d", 0.5, 0, 0.5], ["S", "9e", 0.5, 0, 0]], "relaxed_in": "r²SCAN+rVV10", "starting_structure": "a calculated one from the Alexandria database"}, "ground_state": {"method": "r²SCAN+rVV10", "program": "our DFT code", "energy_above_hull_meV_per_atom": 0, "magnetic_order": "none"}, "notes_on_the_results": {"notes": ["Part of La 5d lies far down, among the s bands, which pull its lower mark down to −9.2 eV, and can pull its centre too, which comes out at −3.19 eV, so neither is given as a value.", "Within 1.5 eV of the Fermi level the density of states, per eV and atom and averaged over about 0.1 eV, is highest (1.79) at the upper end of that range. Within 1.5 eV of the Fermi level it is lowest (0.071) at −1.40 eV."]}, "run_times": {"this_property": ["Our DFT code, r²SCAN+rVV10 single point with density of states (16 atoms, 5×5×5 k-mesh, 10×10×10 k-mesh for the density of states): 55 s on 16 vCPUs (AMD EPYC)."]}}